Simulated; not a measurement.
{"formula": "TaPd3", "space_group": "I4/mmm", "property": "surface energy and work function", "of": {"face": "(1 0 1)", "termination": "half a plane of Pd, with Pd at 0.88 Å and Ta at 1.75 Å beneath it as cut"}, "method": {"name": "r²SCAN on a slab", "program": "dft", "known_error": "In our r²SCAN tests, work functions were 0.2 eV too low on average and up to 0.7 (37 faces of 16 crystals), and five elements' mean surface energies within 21% of measurement; compounds' are untested."}, "notes": ["The surface stress is rough: in our test on one face of a metal, it went from 0.8 to 1.9 N/m with the mesh and the thickness.", "The cut leaves half of one plane on each side, and a face that ends in a whole plane can have very different values.", "The cut breaks 34.6 Pd–Pd (2.75 to 2.79 Å) and 23.1 Ta–Pd (2.75 to 2.79 Å) bonds per nm², for the two new faces together.", "The slab is bare and stoichiometric. A learned potential (PET-OMat) chose its cut and starting positions, from which r²SCAN relaxed it. A reconstruction may have been missed, and no other thickness was tried.", "The values leave out spin–orbit coupling."], "structure": {"cell": {"a": 3.894, "c": 8.007}, "sites": [["Ta", "2a", 0, 0, 0], ["Pd", "2b", 0, 0, 0.5], ["Pd", "4d", 0, 0.5, 0.25]], "relaxed_in": "r²SCAN", "starting_structure": "a measured one from the Crystallography Open Database", "slab": {"atoms": 32, "thickness_A": 14.0, "surface_cell": {"a": 3.89, "b": 8.9, "gamma": 90.0}}}, "values": {"surface_energy_J_per_m2": 2.35, "work_function_eV": 4.54, "tensile_surface_stress_averaged_over_directions_N_per_m": 2.9, "outer_atoms_move_out_from_slab_middle_A": {"Pd": -0.11}}, "ground_state": {"method": "r²SCAN", "program": "dft", "energy_above_hull_meV_per_atom": 0, "magnetic_order": "none"}, "notes_on_the_results": {"notes": ["Another cut of this face gives 2.37 J/m², as the mean of its two sides."]}, "run_times": {"this_property": ["The learned potential PET-OMat, first guess at the structure, which DFT may not use (4 atoms): 13 s on 4 vCPUs (Intel Xeon).", "The learned potential PET-OMat, screening and relaxations of candidate slabs, 3 runs (at most 112 atoms): from 25 s (1 face) to 2.0 min (13 faces) on 16 vCPUs (AMD EPYC), summing to 3.0 min.", "r²SCAN relaxation in a fixed cell, 5 runs (cell with vacuum): from 41 s (16 atoms, 100 k-points, 3 steps) to 2.0 min (32 atoms, 50 k-points, 4 steps) on 16 vCPUs (AMD EPYC), summing to 6.7 min.", "r²SCAN single point, 5 runs: from 20 s (8 atoms, 1,700 k-points) to 77 s (32 atoms, 98 k-points, cell with vacuum) on 16 vCPUs (AMD EPYC), summing to 3.9 min.", "r²SCAN single point, 5 runs: from 48 s (4 atoms, 3,724 k-points) to 1.9 min (16 atoms, 196 k-points, cell with vacuum) on 4 vCPUs, summing to 6.9 min.", "Together these used 4.1 vCPU-hours.", "These runs were for 5 cuts of its faces together."]}}